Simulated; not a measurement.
{"formula": "TiNi6Al", "space_group": "P4/mmm", "property": "optical response and colour of a metal", "method": {"name": "r²SCAN", "program": "dft", "known_error": "In our tests on 21 metals, its reflectance near 633 nm missed the measured one by 4 percentage points in the median, but by 19 to 28 in copper, TiN and AuAl₂, and in an earlier test by 38 in VN."}, "notes": ["The spectrum is that of independent particles, without local fields or spin–orbit coupling. The free electrons' damping isn't calculated, but taken as 0.1 eV. The transitions between bands are smeared by 0.1 eV, and their lifetimes, which would smooth peaks and dips, are left out.", "A reflectance is a flat surface's at normal incidence, and the colour is that of its mirror reflection in daylight. They and ε are means over polarisations. The film is free-standing and has that mean ε, and the sunlight is AM1.5G. The sphere is far smaller than the wavelength, and a value for a range is a mean over photon energy.", "These are the figures of the magnetic order that is given, and can change much with that order. The plasma energy and colour can be far off if the moments are false.", "The lowest plasmon is taken as the first energy at which ε₁ rises through zero with an ε₂ under 2, or under 5 if that zero is sharp. The strongest peak of energy loss can lie far higher. Over 8 eV ε₁ often grazes zero, so the plasmon can be many eV wide, and another zero could have counted. Its energy hasn't been tested against measurement."], "caution": "The crystal's structure or ground state is in some doubt; see the notes after the results.", "structure": {"cell": {"a": 3.561, "c": 7.034}, "sites": [["Ti", "1a", 0, 0, 0], ["Ni", "1c", 0.5, 0.5, 0], ["Ni", "1d", 0.5, 0.5, 0.5], ["Ni", "4i", 0, 0.5, 0.253], ["Al", "1b", 0, 0, 0.5]], "relaxed_in": "r²SCAN", "starting_structure": "a calculated one from the Materials Project"}, "values": {"unscreened_plasma_energy_of_free_electrons_eV": 3.05, "least_unscreened_plasma_energy_over_polarisations_eV": 2.8, "polarisation_of_plasmon_and_onset": "across c", "lowest_plasmon_eV": 13.51, "interband_onset_eV": null, "reflectance_percent": {"450 nm": 62, "550 nm": 65, "633 nm": 71, "650 nm": 70}, "permittivity_at_633_nm": {"ε1": -14, "ε2": 41}, "interband_ε2": {"0.5 eV": 21, "0.75 eV": 36, "1 eV": 50, "1.25 eV": 53, "1.5 eV": 48, "2 eV": 37, "3 eV": 16, "5 eV": 8.1}, "plasmonic_quality_−ε1/ε2_at_633_nm": 0.33, "colour_CIELAB": {"L*": 85, "a*": 3, "b*": 3, "C*": 5}, "sunlight_absorbed_by_an_opaque_piece_percent": 36, "daylight_through_a_10_nm_film_percent": 15, "width_of_hyperbolic_range_eV": 0.0, "absorption_of_a_small_sphere_in_water_um2_per_um3": {"400 to 700 nm": 11, "700 to 1350 nm": 2.4}, "mean_interband_ε2_from_800_to_2500_nm": 44}, "ground_state": {"method": "r²SCAN", "program": "dft", "energy_above_hull_meV_per_atom": 0, "magnetic_order": "ferromagnetic", "kind_of_order_is_decided_in_this_method": false}, "notes_on_the_results": {"notes": ["The free electrons' plasma energy is 3.05 eV (3.2 across c and 2.8 along c). The plasmon is given for light polarised across c, where the crystal conducts best. That polarisation's ε₁ first rises through zero at 0.41 eV, but with an ε₂ of 31 that is too damped to count as a plasmon. The lowest zero that is sharp, or has little loss, is the plasmon at 13.51 eV.", "Up to 8 eV, the mean ε₂ of the transitions between bands has a local peak of 53 at 1.2 eV. For light polarised across c, the ε₂ of the transitions between bands is already over 1 at 0.3 eV, the lowest energy that is looked at, so no onset is given. A clear window, in which it stays under 1 just above the plasmon, is looked for only where the plasmon lies under 5 eV.", "At 633 nm, depending on the polarisation, it reflects 70% across c and 73% along c, a contrast of 3 points.", "The absorption of a small sphere of it in water has no strong, clear peak between 0.5 and 5 eV, but rises to 64 μm² per μm³ by 5 eV. The sphere's plasmon needs ε₁ near −3.5 and a small ε₂.", "From 0.35 eV to 0.41 eV, ε₁ is negative for one polarisation and positive for another, and that is the widest of several such stretches. But to count as hyperbolic it has to be larger in size than ε₂ in both, and no such range is 0.05 eV wide. Within that stretch it comes nearest at 0.38 eV, where ε is −9.8 + 34i across c and 11 + 30i along c.", "The remaining notes are on the crystal's structure and ground state.", "The magnetic order is undecided, since the lowest states are too close to rank with confidence. DFT often gives a metal weak moments that the real one lacks, so this one's may not be real."]}, "run_times": {"this_property": ["r²SCAN single point with independent-particle optics (8 atoms, 968 k-points, 484-point k-mesh for the optics, 129 bands, k·p interpolation between the k-points, spin-polarised): 2.4 min on 4 vCPUs (AMD EPYC)."]}}